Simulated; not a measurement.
{"formula": "YSc3S6", "space_group": "P2_1/m", "property": "phonon spectrum", "method": {"name": "harmonic phonons by finite displacements in r²SCAN", "program": "The DFT code for the forces and phonopy 4.13 for the interpolation, with our own scripts for the force constants and sums", "known_error": "In our tests of r²SCAN on insulators without moments, the highest optical frequency at Γ, without any longitudinal shift, was typically 1.3% from the measured one (91 crystals) and the entropy at 298 K 1.2% (62), with nine in ten within about 6 and 4%, but one soft polar mode was 30% too low."}, "notes": ["The force constants are from frozen waves at 8 distinct wavevectors, on a superlattice that is at least 7 Å across.", "The LO–TO splitting is from Born charges and ε∞ found by perturbation theory with r²SCAN.", "The optical frequencies at Γ are without the shift of the longitudinal modes.", "On a superlattice under 10 Å across the displacements may be off by 5% or more, since it has few of the long waves on which they rest.", "The sums over the modes are given whether or not the crystal survives to each temperature, and leave out anharmonicity and thermal expansion.", "An instability between the calculated wavevectors could be missed, as could a weak one to a uniform strain.", "The Debye temperature is that of a Debye spectrum with the same mean frequency, and can lie far from the usual one, which rests on the sound waves.", "The dispersion's lines are in the reciprocal axes of the conventional cell, and run from Γ up to the wave that doubles the primitive cell. A point with * is interpolated, which is least sure for the lowest branches, and can make a real mode imaginary. At ζ = 0 the longitudinal modes have their shift for that direction. On a superlattice under 10 Å across, a low mode with * can be off by half or more, as one was in our test of HfVGe.", "Wavevectors q are in the reciprocal axes of the conventional cell."], "structure": {"cell": {"a": 10.63, "b": 3.762, "c": 10.804, "beta": 109.54}, "sites": [["Y", "2e", 0.0488, 0.25, 0.1974], ["Sc", "2e", 0.1612, 0.25, 0.5878], ["Sc", "2e", 0.441, 0.25, 0.3348], ["Sc", "2e", 0.682, 0.25, 0.9992], ["S", "2e", 0.1177, 0.25, 0.965], ["S", "2e", 0.3929, 0.25, 0.559], ["S", "2e", 0.4744, 0.25, 0.1129], ["S", "2e", 0.7335, 0.25, 0.7697], ["S", "2e", 0.7995, 0.25, 0.2504], ["S", "2e", 0.92, 0.25, 0.5913]], "relaxed_in": "r²SCAN", "starting_structure": "a calculated one from the Alexandria database"}, "values": {"has_imaginary_modes": false, "highest_frequency_cm-1": 408, "optical_frequencies_at_gamma_cm-1": [71, 95, 97, 100, 102, 103, 103, 108, 113, 115, 126, 129, 145, 146, 165, 172, 180, 182, 186, 195, 196, 204, 206, 213, 217, 218, 220, 226, 229, 230, 230, 236, 236, 241, 243, 248, 257, 258, 259, 264, 268, 270, 270, 272, 279, 279, 286, 297, 320, 321, 324, 332, 342, 351, 361, 366, 379], "highest_longitudinal_frequency_at_gamma_cm-1": 408, "frequencies_at_zone_boundary_cm-1": {"q = (1/2, 0, 0)": [36, 42, 56, 66, 76, 95, 96, 96, 107, 110, 112, 115, 116, 126, 127, 131, 145, 158, 164, 172, 182, 191, 195, 206, 208, 211, 217, 220, 220, 224, 228, 229, 230, 231, 235, 237, 240, 242, 251, 257, 258, 264, 266, 271, 272, 274, 274, 280, 290, 292, 309, 317, 318, 326, 339, 347, 360, 368, 376, 391], "q = (0, 0, 1/2)": [53, 56, 56, 60, 79, 92, 96, 99, 110, 114, 114, 115, 116, 120, 124, 126, 132, 150, 173, 175, 179, 188, 200, 203, 209, 214, 214, 218, 221, 227, 228, 230, 231, 235, 237, 238, 242, 245, 250, 255, 257, 258, 267, 267, 271, 271, 272, 278, 301, 303, 304, 311, 317, 329, 344, 350, 351, 355, 392, 399], "q = (1/2, 0, 1/2)": [59, 60, 61, 70, 74, 86, 92, 94, 104, 111, 112, 113, 120, 123, 126, 128, 147, 151, 166, 167, 187, 192, 196, 203, 207, 209, 216, 216, 220, 226, 226, 229, 234, 234, 236, 237, 237, 242, 252, 257, 258, 264, 268, 270, 271, 272, 273, 289, 297, 301, 306, 315, 319, 322, 333, 343, 360, 368, 388, 388], "q = (1/2, 1/2, 1/2)": [107, 107, 114, 114, 124, 124, 126, 126, 133, 133, 138, 138, 150, 150, 164, 164, 168, 168, 175, 175, 202, 202, 207, 207, 211, 211, 223, 223, 228, 228, 238, 238, 245, 245, 250, 250, 255, 255, 258, 258, 265, 265, 278, 278, 283, 283, 290, 290, 300, 300, 303, 303, 315, 315, 317, 317, 330, 330, 344, 344], "q = (0, 1/2, 1/2)": [108, 108, 113, 113, 121, 121, 127, 127, 136, 136, 139, 139, 150, 150, 159, 159, 171, 171, 182, 182, 193, 193, 206, 206, 214, 214, 222, 222, 229, 229, 237, 237, 239, 239, 249, 249, 258, 258, 258, 258, 273, 273, 278, 278, 286, 286, 290, 290, 296, 296, 306, 306, 313, 313, 317, 317, 329, 329, 344, 344], "q = (1/2, 1/2, 0)": [108, 108, 114, 114, 123, 123, 128, 128, 133, 133, 140, 140, 150, 150, 157, 157, 170, 170, 179, 179, 201, 201, 202, 202, 211, 211, 226, 226, 230, 230, 237, 237, 242, 242, 247, 247, 253, 253, 260, 260, 270, 270, 275, 275, 285, 285, 294, 294, 298, 298, 303, 303, 313, 313, 320, 320, 329, 329, 343, 343], "q = (0, 1/2, 0)": [109, 109, 114, 114, 121, 121, 127, 127, 133, 133, 143, 143, 150, 150, 155, 155, 168, 168, 188, 188, 194, 194, 204, 204, 210, 210, 226, 226, 228, 228, 237, 237, 242, 242, 245, 245, 257, 257, 265, 265, 269, 269, 278, 278, 285, 285, 288, 288, 300, 300, 304, 304, 314, 314, 321, 321, 326, 326, 344, 344]}, "dispersion_cm-1": {"(ζ, 0, 0)": {"ζ = 0": [0, 0, 0, 71, 95, 98, 100, 102, 103, 103, 108, 113, 115, 126, 129, 145, 146, 165, 172, 180, 186, 186, 195, 202, 205, 209, 213, 217, 218, 220, 226, 229, 230, 231, 236, 236, 243, 248, 250, 257, 258, 259, 264, 268, 270, 272, 279, 279, 286, 296, 320, 321, 324, 327, 332, 344, 361, 363, 379, 389], "ζ = 1/4*": [24, 25, 50, 66, 77, 94, 96, 99, 105, 105, 113, 116, 118, 127, 128, 138, 150, 160, 166, 175, 182, 188, 195, 206, 208, 210, 214, 217, 220, 222, 227, 228, 229, 232, 235, 237, 242, 243, 254, 257, 258, 262, 267, 268, 271, 272, 275, 281, 287, 294, 312, 320, 322, 329, 334, 346, 359, 367, 377, 390], "ζ = 1/2": [36, 42, 56, 66, 76, 95, 96, 96, 107, 110, 112, 115, 116, 126, 127, 131, 145, 158, 164, 172, 182, 191, 195, 206, 208, 211, 217, 220, 220, 224, 228, 229, 230, 231, 235, 237, 240, 242, 251, 257, 258, 264, 266, 271, 272, 274, 274, 280, 290, 292, 309, 317, 318, 326, 339, 347, 360, 368, 376, 391]}, "(0, ζ, 0)": {"ζ = 0": [0, 0, 0, 71, 95, 97, 100, 102, 103, 103, 109, 113, 115, 126, 129, 145, 146, 165, 172, 180, 182, 186, 195, 196, 205, 207, 213, 217, 218, 226, 228, 230, 230, 231, 236, 241, 243, 248, 253, 258, 259, 260, 264, 270, 270, 272, 279, 279, 286, 297, 320, 321, 324, 332, 342, 351, 361, 366, 379, 381], "ζ = 1/4*": [68, 75, 100, 104, 108, 114, 122, 129, 134, 134, 139, 139, 142, 147, 150, 157, 164, 168, 174, 177, 184, 193, 195, 196, 207, 209, 212, 219, 220, 223, 228, 231, 242, 242, 246, 247, 251, 257, 260, 264, 265, 269, 269, 273, 275, 278, 281, 296, 297, 299, 303, 308, 308, 320, 321, 330, 340, 344, 350, 370], "ζ = 1/2": [109, 109, 114, 114, 121, 121, 127, 127, 133, 133, 143, 143, 150, 150, 155, 155, 168, 168, 188, 188, 194, 194, 204, 204, 210, 210, 226, 226, 228, 228, 237, 237, 242, 242, 245, 245, 257, 257, 265, 265, 269, 269, 278, 278, 285, 285, 288, 288, 300, 300, 304, 304, 314, 314, 321, 321, 326, 326, 344, 344]}, "(0, 0, ζ)": {"ζ = 0": [0, 0, 0, 71, 95, 97, 100, 102, 103, 103, 108, 113, 115, 126, 129, 145, 146, 165, 172, 180, 184, 186, 195, 197, 205, 210, 216, 217, 218, 220, 226, 229, 230, 232, 236, 236, 243, 245, 248, 257, 259, 264, 268, 268, 270, 272, 277, 279, 286, 297, 314, 321, 324, 332, 332, 346, 352, 361, 379, 408], "ζ = 1/4*": [29, 30, 55, 69, 81, 87, 96, 98, 104, 111, 112, 116, 116, 124, 127, 140, 147, 157, 168, 175, 183, 183, 195, 201, 207, 216, 216, 220, 221, 224, 227, 228, 230, 233, 235, 238, 242, 245, 250, 257, 257, 260, 267, 267, 271, 272, 274, 279, 291, 298, 309, 319, 320, 331, 339, 347, 349, 360, 385, 405], "ζ = 1/2": [53, 56, 56, 60, 79, 92, 96, 99, 110, 114, 114, 115, 116, 120, 124, 126, 132, 150, 173, 175, 179, 188, 200, 203, 209, 214, 214, 218, 221, 227, 228, 230, 231, 235, 237, 238, 242, 245, 250, 255, 257, 258, 267, 267, 271, 271, 272, 278, 301, 303, 304, 311, 317, 329, 344, 350, 351, 355, 392, 399]}}, "density_of_states": {"bin_width_cm-1": 25, "percent_of_modes": [0, 1, 1, 3, 10, 9, 7, 7, 10, 12, 13, 10, 8, 6, 3, 1, 0]}, "mean_frequency_cm-1": 220, "mean_frequency_by_element_cm-1": {"Y": 143, "Sc": 204, "S": 241}, "debye_temperature_of_the_mean_frequency_K": 422, "widest_gap_cm-1": 0, "zero_point_energy_meV_per_atom": 40.9, "vibrational_free_energy_meV_per_atom": {"50 K": 41, "100 K": 39, "200 K": 26, "298 K": 3, "600 K": -109, "1000 K": -316}, "vibrational_entropy_J_per_K_mol_atoms": {"50 K": 1.5, "100 K": 6.7, "200 K": 18.1, "298 K": 26.6, "600 K": 43.1, "1000 K": 55.7}, "isochoric_heat_capacity_J_per_K_mol_atoms": {"50 K": 3.8, "100 K": 12.0, "200 K": 20.0, "298 K": 22.5, "600 K": 24.3, "1000 K": 24.7}, "isochoric_specific_heat_at_298_K_J_per_g_K": 0.541, "mean_on_site_force_constant_N_per_m": {"Y": 122, "Sc": 129, "S": 118}, "rms_displacement_along_one_axis_at_298_K_Å": {"Y": 0.08, "Sc": 0.087, "S": 0.083}, "rms_displacement_along_one_axis_at_0_K_Å": {"Y": 0.039, "Sc": 0.047, "S": 0.05}, "rms_displacement_by_axis_at_298_K_Å": {"Y": {"a": 0.084, "b": 0.073, "c": 0.082}, "Sc": {"a": 0.093, "b": 0.083, "c": 0.088}, "S": {"a": 0.084, "b": 0.082, "c": 0.083}}}, "ground_state": {"method": "r²SCAN", "program": "dft", "energy_above_hull_meV_per_atom": 30, "magnetic_order": "none"}, "notes_on_the_results": {"notes": ["The zone's boundary is listed only where a wave doubles the cell. The softest mode there has 39% of its kinetic energy on S, 31% on Sc and 30% on Y, and moves the atoms mostly along c.", "The spectrum has no gap wider than 6 cm⁻¹.", "The remaining notes are on the crystal's structure and ground state.", "The crystal lies 30 meV per atom above another structure of this formula, one from our own calculations in space group C2/m.", "At its size, the gap in r²SCAN is typically 20 to 40% too narrow, by our tests, and can be under half the real one."]}, "run_times": {"this_property": ["r²SCAN single point, 161 runs: from 14 s (20 atoms, 96 k-points) to 70 s (40 atoms, 48 k-points) on 16 vCPUs, summing to 1.8 h.", "r²SCAN DFPT permittivity and Born charges with their ground state (20 atoms, 56 k-points, further k-points of its own for the field's response): 67 s on 16 vCPUs (AMD EPYC).", "phonopy, phonon spectrum and thermal properties from given force constants (20 atoms): 5 s on 4 vCPUs (AMD EPYC).", "phonopy, phonon density of states from given force constants (20 atoms): 3 s on 4 vCPUs (AMD EPYC).", "phonopy, phonon dispersion from given force constants (20 atoms): 2 s on 4 vCPUs (AMD EPYC).", "Together these used 29 vCPU-hours."]}}